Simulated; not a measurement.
{"formula": "CaSn3S4", "space_group": "Pm", "property": "effective masses", "method": {"name": "r²SCAN+rVV10 without spin–orbit coupling or phonons, as the bare bands' conductivity masses, averaged over each edge's carriers at 300 K", "program": "The DFT code and BoltzTraP2 26.3.1", "known_error": "In our tests against HSE06 with spin–orbit coupling, r²SCAN's mean masses were 8% off for the electrons of 12 semiconductors and 13% off for the holes of nine, which were mostly too light."}, "notes": ["The layers lie in the ab plane.", "A carrier's mass is the harmonic mean over directions.", "The distance to the next band is the least at one k-point, among the states within 0.1 eV of the edge.", "Spin–orbit coupling on its heavy atoms can change the masses markedly.", "Coordinates of k are in the reciprocal axes of the conventional cell."], "caution": "The crystal's structure or ground state is in some doubt; see the notes after the results.", "structure": {"cell": {"a": 4.204, "b": 4.015, "c": 11.444, "beta": 95.91}, "sites": [["Ca", "1a", 0, 0, 0], ["Sn", "1a", 0.1316, 0, 0.5137], ["Sn", "1b", 0.4754, 0.5, 0.745], ["Sn", "1b", 0.6082, 0.5, 0.2507], ["S", "1a", 0.1772, 0, 0.2558], ["S", "1a", 0.8878, 0, 0.7561], ["S", "1b", 0.4915, 0.5, 0.9761], ["S", "1b", 0.7225, 0.5, 0.4786]], "relaxed_in": "r²SCAN+rVV10", "starting_structure": "a calculated one from the Open Quantum Materials Database"}, "values": {"electron_mass_mₑ": 0.23, "electron_masses_by_direction_mₑ": {"along b": 0.18, "at 2° from the normal to the bc plane": 0.22, "at 2° from c": 0.35}, "electron_mass_within_layers_mₑ": 0.2, "electron_density_of_states_mass_mₑ": 0.36, "effective_density_of_conduction_states_at_300_K_per_cm3": 5.4e+18, "conduction_bottom_at": "near k = (0, 0.4, 0)", "distance_to_the_next_conduction_band_eV": 0.44, "hole_mass_mₑ": 0.21, "hole_masses_by_direction_mₑ": {"along b": 0.15, "at 13° from the normal to the bc plane": 0.17, "at 13° from c": 0.63}, "hole_mass_within_layers_mₑ": 0.17, "hole_density_of_states_mass_mₑ": 0.36, "effective_density_of_valence_states_at_300_K_per_cm3": 5.4e+18, "valence_top_at": "near k = (0.47, 0, −0.3)", "distance_to_the_next_valence_band_eV": 0.31}, "ground_state": {"method": "r²SCAN+rVV10", "program": "dft", "energy_above_hull_meV_per_atom": 56, "magnetic_order": "none"}, "notes_on_the_results": {"notes": ["The remaining notes are on the crystal's structure and ground state.", "At its size, the gap in r²SCAN+rVV10 is typically 20 to 40% too narrow, by our tests, and can be under half the real one."]}, "run_times": {"this_property": ["r²SCAN+rVV10 single point with band energies, 5 runs (8 atoms, 120 k-points): from 9 s (bands at 84 k-points) to 36 s (bands at 263 k-points) on 16 vCPUs (AMD EPYC), summing to 88 s.", "r²SCAN+rVV10 single point with band energies (8 atoms, 120 k-points, bands at 2 k-points): 15 s on 4 vCPUs (AMD EPYC).", "BoltzTraP2, band interpolation and Boltzmann transport (8 atoms, 4 bands, 586 irreducible k-points): 8 s on 4 vCPUs (AMD EPYC).", "Together these used 25 vCPU-minutes."]}}